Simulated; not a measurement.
{"title": "Next cycle's ligand exchange, on α-cristobalite SiO₂(101) with 4.9 single silanols per nm²: first HfCl₄ binds at O–H and loses Cl as HCl; then H₂O replaces the grafted group's Cl with OH, releasing HCl (three times); and in this step SiH(NMe₂)₃ binds at the grafted group's O–H and loses NMe₂ as HNMe₂", "sort": "next cycle's ligand exchange", "process": "Steps of this sort occur in a precursor's half-cycle of atomic layer deposition. These molecules and this surface are one of many combinations that were calculated for comparison, and need not be a working process.", "equation": "Hf–O–H* + SiH(NMe₂)₃ → Hf–O–SiH(NMe₂)₂* + HNMe₂", "notation": "A star marks what is bound to the surface. The atoms before a grafted atom count the surface's hydrogens that its ligands have taken, and it may be bonded to more. NMe₂ is dimethylamido.", "surface": "α-cristobalite SiO₂(101) with 4.9 single silanols per nm², carrying the product of O–H* + HfCl₄ → O–HfCl₃* + HCl, and then of O–HfCl₃* + H₂O → O–HfCl₂(OH)* + HCl, and then of O–HfCl₂(OH)* + H₂O → O–HfCl(OH)₂* + HCl, and then of O–HfCl(OH)₂* + H₂O → O–Hf(OH)₃* + HCl. Its Hf atom is bonded to one O and one OH of the face's own", "molecules": ["HfCl₄, hafnium tetrachloride", "H₂O, water", "SiH(NMe₂)₃, tris(dimethylamino)silane (3DMAS)", "HNMe₂, dimethylamine"], "series": [{"series": "on α-cristobalite SiO₂(101) with 4.9 single silanols per nm²: first HfCl₄ binds at O–H and loses Cl as HCl; then H₂O replaces the grafted group's Cl with OH, releasing HCl (three times); and in this step a precursor of Si binds at the grafted group's O–H and loses NMe₂ as HNMe₂", "what_changes": "the rest of the precursor", "here": "SiH(NMe₂)₃"}, {"series": "on α-cristobalite SiO₂(101) with 4.9 single silanols per nm², at a grafted M–OH: SiH(NMe₂)₃ binds at O–H and loses NMe₂ as HNMe₂", "what_changes": "the hydroxide or amide that is grafted beneath", "here": "Hf(OH)₃"}], "method": {"slab": "The slab was cut from the bulk crystal, with two sheets of tetrahedra. Its lowest layers are held at the bulk's places, and their cut bonds are capped with H. Its top was annealed with the learned potential PET-MAD-S 1.6, and r²SCAN+rVV10 then chose among several forms. The cell has r²SCAN+rVV10's own lattice constants. For this record DFT relaxed all but the 40 held atoms of the slab's 118 (HfSi₃₂H₁₈O₆₇), in a periodic cell of 12.86 by 12.86 Å at 99° (1.63 nm²) that is 27.5 Å high.", "dft": "Plane-wave PAW DFT in our DFT code, with a cutoff of 540 eV (around which the plane waves fade out), the Γ point alone, Gaussian smearing of 0.01 eV and a dipole correction. Each gas is one molecule in a box, at the same cutoff. Structures were converged on r²SCAN+rVV10's own forces, to 0.03 eV/Å unless a doubt says otherwise, by our optimiser, in which a learned potential only chooses the next point. Each energy is then a single point with a search for lower electronic states, magnetic ones included. The values in HSE06-D3(BJ), rev-vdW-DF2, RPBE and ωB97M-V are such single points on r²SCAN+rVV10's structures, and not those methods' own minima or saddles. RPBE has no dispersion term, so can put a state that dispersion binds, as it does a large adsorbed molecule, far too high.", "search": "Paths were searched with the potential PET-MAD (PET-MAD-S 1.6, learned from r²SCAN without spin), with D3(BJ) added. From 12 choices of reacting atoms it relaxed 224 poses with the bonds half made, tried to climb from 32 of them to saddles, and drove the bonds from 20 other starts, and found 31 paths, repeats included. The choices were of these sorts: at an OH bonded to one Hf, with that group's own hydrogen; at an OH bonded to one Hf, whose proton is passed on by an OH bonded to one Hf; at an OH bonded to one Hf, whose proton is passed on by an OH bonded to one Hf and one Si; at an OH bonded to one Hf, whose proton is passed on by an OH bonded to one Si. A second learned potential made 182 further searches for saddles and relaxed 200 poses of the adsorbed gas. The path that is given began as the second potential's proposal. 7 of the lowest paths were then tried in DFT. Each saddle has a negative curvature in DFT, and was followed down on both sides. A lower path, or another reaction altogether, may exist. Any barrier between the gas and the path's start wasn't searched for in DFT.", "zero_point_terms": "They are harmonic, from the vibrations of 19 atoms at and around the reacting bonds, with all the others held. Each is for r²SCAN+rVV10's own states, and needn't suit a method whose value is between others. None is given for a value whose free molecule isn't wholly among those atoms.", "warnings": "The optimiser's points go through the program's interface for dynamics, which can warn of a trajectory's energy whenever the search jumps to an unrelated structure. A real change of electronic state at a given structure shows against its single point, and is then listed as a doubt."}, "known_errors": ["This sort of step missed our check against measurements. Against 4 measured apparent activation energies, of silanes with silica's OH and of water with Al–CH₃, with zero-point terms added, r²SCAN+rVV10 was off by 0.27 eV on average (31% of their mean size), and too low in 2. On the same structures the error was 0.26 eV (30%) in HSE06-D3(BJ), 0.28 eV (33%) in rev-vdW-DF2, 0.48 eV (56%) in RPBE. Of 5 differences over 0.3 eV between those cases, r²SCAN+rVV10 had the right sign in 3, and was off by 0.45 eV (55%) on average. One reference was measured in supercritical CO₂, and one is our slope through two measured rates. No barrier of a metal precursor, or on a nitride, was checked. As a rough test of energies, one molecule's ligand exchanges in r²SCAN+rVV10 released this share of a whole cycle's measured heat, which includes the film's condensation: 72% for Al₂O₃.", "In 97 random steps of this kind, searched with one potential, a second search with twice the tries found a path more than 0.1 eV lower, or one with no barrier, in 16, where barriers averaged 0.9 eV. Three slower ones hadn't ended, and neither search can find a mechanism that wasn't among its routes.", "On our structures, mostly of non-metals, VASP's single points repeated 133 of r²SCAN+rVV10's barriers to 0.008 eV on average (1% of their mean size), and 159 reaction energies to 0.012 eV (1%). A finer k-mesh moved such values by under 0.01 eV on average (under 1%), and by 0.17 eV at most.", "Energies are electronic ones, extrapolated to no smearing, with no zero-point, thermal or entropy terms and no spin–orbit coupling. They hold for this slab and coverage, and the slab's size wasn't varied for this case."], "reacting_bonds": {"site_and_mechanism": "at an OH bonded to one Hf, whose proton is passed on by an OH bonded to one Si", "bonds_to_form": ["H101–N131", "Si119–O111", "H113–O97"], "bonds_to_break": ["O97–H101", "O111–H113"], "bonds_free_to_break_or_stay": ["Si119–N131"]}, "outcome": "Two saddles were found on the path. The path's largest rise is from the path's end to the products apart.", "values": [{"quantity": "barrier", "definition": "The energy of saddle 1 less that of the adsorbed complex. It's the path's largest rise from a minimum to a later saddle. The path itself starts 0.15 eV above the latter, and no barrier between those two was calculated. In RPBE and ωB97M-V, another of the path's saddles or minima gives a larger value, which is the one given.", "eV": {"r²SCAN+rVV10": 0.53, "HSE06-D3(BJ)": 0.67, "rev-vdW-DF2": 0.61, "RPBE": 0.66, "ωB97M-V": 0.6}, "agreement": "The slab's 4 methods with dispersion span 0.14 eV, or 26% of r²SCAN+rVV10's value.", "zero_point_term_to_add_eV": {"r²SCAN+rVV10": 0.0}}, {"quantity": "saddle's energy from the gas", "definition": "The energy of saddle 1 less that of the reactants apart. It's negative where the saddle lies below the gas's level. In RPBE and ωB97M-V, another of the path's saddles or minima gives a larger value, which is the one given.", "eV": {"r²SCAN+rVV10": -0.61, "HSE06-D3(BJ)": -0.5, "rev-vdW-DF2": -0.42, "RPBE": 0.96, "ωB97M-V": -0.52}, "agreement": "The slab's 4 methods with dispersion agree on the sign, and span 0.19 eV, or 31% of r²SCAN+rVV10's value. RPBE, without dispersion, has the opposite sign to r²SCAN+rVV10."}, {"quantity": "reverse barrier", "definition": "The energy of saddle 1 less that of the path's end. It's the largest such rise on the way back from the path's end. In RPBE and ωB97M-V, another of the path's saddles or minima gives a larger value, which is the one given.", "eV": {"r²SCAN+rVV10": 1.16, "HSE06-D3(BJ)": 1.14, "rev-vdW-DF2": 1.12, "RPBE": 1.19, "ωB97M-V": 1.26}, "agreement": "The slab's 4 methods with dispersion span 0.14 eV, or 12% of r²SCAN+rVV10's value.", "zero_point_term_to_add_eV": {"r²SCAN+rVV10": -0.07}}, {"quantity": "largest rise", "definition": "Each method's own largest rise from one state to a later one, between the reactants and the products, among the states that it calculated. In r²SCAN+rVV10 it's from the path's end to the products apart.", "eV": {"r²SCAN+rVV10": 0.56, "HSE06-D3(BJ)": 0.67, "rev-vdW-DF2": 0.61, "RPBE": 0.96, "ωB97M-V": 0.6}, "agreement": "The slab's 4 methods with dispersion span 0.11 eV, or 20% of r²SCAN+rVV10's value.", "zero_point_term_to_add_eV": {"r²SCAN+rVV10": -0.09}}, {"quantity": "adsorption energy", "definition": "The energy of the adsorbed complex less that of the reactants apart. It's negative where the gas binds, before it reacts. Only places near the reacting sites were searched.", "eV": {"r²SCAN+rVV10": -1.13, "HSE06-D3(BJ)": -1.17, "rev-vdW-DF2": -1.04, "RPBE": 0.3, "ωB97M-V": -1.11}, "agreement": "The slab's 4 methods with dispersion agree on the sign, and span 0.13 eV, or 12% of r²SCAN+rVV10's value. RPBE, without dispersion, has the opposite sign to r²SCAN+rVV10."}, {"quantity": "reaction energy", "definition": "The energy of the products apart less that of the reactants apart. It's negative where the step releases energy. The surface after was relaxed from this path's end, and may not be in its lowest form.", "eV": {"r²SCAN+rVV10": -1.2, "HSE06-D3(BJ)": -1.13, "rev-vdW-DF2": -1.06, "RPBE": -0.67, "ωB97M-V": -1.22}, "agreement": "The slab's 4 methods with dispersion agree on the sign, and span 0.16 eV, or 13% of r²SCAN+rVV10's value. RPBE, without dispersion, has the same sign as r²SCAN+rVV10."}, {"quantity": "reaction energy to the lowest product found", "definition": "The same equation's energy, to the lowest product of a separate search over sites and conformers, which a learned potential proposed and DFT relaxed. No path to that product was calculated. This case's series take this value. Its route or site, before it relaxed: at an OH bonded to one Hf, whose proton is passed on by an OH bonded to one Hf and one Si. In it O104 is bonded to H116, Si81 and Hf110; O114 is bonded to Si119 and Hf110; H116 is bonded to O104; Si119 is bonded to H120, O114, N122 and N140.", "eV": {"r²SCAN+rVV10": -1.42, "HSE06-D3(BJ)": -1.38, "rev-vdW-DF2": -1.27, "RPBE": -0.67, "ωB97M-V": -1.46}, "agreement": "The slab's 4 methods with dispersion agree on the sign, and span 0.19 eV, or 13% of r²SCAN+rVV10's value. RPBE, without dispersion, has the same sign as r²SCAN+rVV10."}, {"quantity": "reaction energy before anything leaves", "definition": "The energy of the path's end less that of the reactants apart.", "eV": {"r²SCAN+rVV10": -1.76, "HSE06-D3(BJ)": -1.64, "rev-vdW-DF2": -1.55, "RPBE": -0.23, "ωB97M-V": -1.78}, "agreement": "The slab's 4 methods with dispersion agree on the sign, and span 0.23 eV, or 13% of r²SCAN+rVV10's value. RPBE, without dispersion, has the same sign as r²SCAN+rVV10."}, {"quantity": "desorption energy of what leaves", "definition": "The energy of the products apart less that of the path's end. It includes the surface's relaxation afterwards, and no barrier to it was searched for.", "eV": {"r²SCAN+rVV10": 0.56, "HSE06-D3(BJ)": 0.5, "rev-vdW-DF2": 0.49, "RPBE": -0.44, "ωB97M-V": 0.56}, "agreement": "The slab's 4 methods with dispersion agree on the sign, and span 0.07 eV, or 13% of r²SCAN+rVV10's value. RPBE, without dispersion, has the opposite sign to r²SCAN+rVV10.", "zero_point_term_to_add_eV": {"r²SCAN+rVV10": -0.09}}], "notes": ["No rate is given, since the barrier or the vibrations that were calculated don't support one."], "states": {"about": "All of these are r²SCAN+rVV10's, unless a key names another method. An atom's number is its place in the cell, and a bonded neighbour is any atom within about 1.3 times the sum of the covalent radii, which at a saddle can be a mere contact. Energies count from the surface before the step, with any arriving gas far away. An imaginary wavenumber is from DFT's curvature along a direction that the optimiser's model gave, so its size is a lower limit. Stiff vibrations are the harmonic ones above 1300 cm⁻¹, of the atoms around the reacting bonds alone. A slab's gap and edges are those of the whole thin slab at its k-points, surface states and underside included, so they aren't the material's own. Where a molecule has no bound empty level, its LUMO is a state of its box. The dipole is the whole cell's, and is positive where its positive end is on top.", "in_order": [{"state": "the surface before the step", "is": "a minimum", "lengths_Å": {"H113–O97": 3.05, "O97–H101": 0.98, "O111–H113": 0.96}, "stiff_vibrations_per_cm": [3383, 3838], "bonded_neighbours_Å": {"O97": "H101 0.98, Si73 1.61", "H101": "O97 0.98", "O111": "H113 0.96, Hf110 2.03", "H113": "O111 0.96"}, "bader_charges_e": {"O97": -1.51, "H101": 0.65, "O111": -1.27, "H113": 0.59}, "gap_eV": {"r²SCAN+rVV10": 6.48, "HSE06-D3(BJ)": 7.47}, "band_edges_from_the_vacuum_eV": {"r²SCAN+rVV10": {"highest_filled": -7.73, "lowest_empty": -1.25}, "HSE06-D3(BJ)": {"highest_filled": -8.62, "lowest_empty": -1.15}}, "dipole_e_Å": 0.34}, {"state": "the arriving gas", "is": "a molecule of SiC₆H₁₉N₃", "lengths_Å": {"Si119–N131": 1.72}, "bonded_neighbours_Å": {"Si119": "H120 1.49, N122 1.71, N140 1.72, N131 1.72", "N131": "C132 1.45, C130 1.45, Si119 1.72"}, "bader_charges_e": {"Si119": 3.12, "N131": -1.53}, "homo_lumo_gap_eV": {"r²SCAN+rVV10": 4.7, "HSE06-D3(BJ)": 5.07}}, {"state": "the adsorbed complex", "is": "a minimum off the path, the lowest that was found with the gas whole, which may lie at another site", "energy_eV": -1.13, "lengths_Å": {"Si119–N131": 1.74, "N131–H118": 1.78, "N122–H103": 1.84}, "bonded_neighbours_Å": {"H103": "O100 0.99", "H118": "O117 0.99", "Si119": "H120 1.48, N140 1.70, N131 1.74, N122 1.75", "N122": "C121 1.46, C123 1.46, Si119 1.75", "N131": "C132 1.46, C130 1.46, Si119 1.74"}, "bader_charges_e": {"H103": 0.62, "H118": 0.62, "Si119": 3.11, "N122": -1.52, "N131": -1.52, "sum over the atoms from the gas": 0.12}, "gap_eV": {"r²SCAN+rVV10": 4.05, "HSE06-D3(BJ)": 4.82}, "dipole_e_Å": 0.54}, {"state": "the path's start", "is": "a minimum", "energy_eV": -0.98, "lengths_Å": {"H101–N131": 3.41, "Si119–O111": 2.96, "H113–O97": 2.9, "O97–H101": 1.0, "O111–H113": 0.96, "Si119–N131": 1.7}, "other_bonds_since_the_reactants": "Hf110–N140 formed"}, {"state": "saddle 1", "is": "a saddle", "energy_eV": -0.61, "lengths_Å": {"H101–N131": 2.04, "Si119–O111": 2.42, "H113–O97": 2.41, "O97–H101": 0.97, "O111–H113": 0.96, "Si119–N131": 1.73}, "angles_deg": {"O97–H101–N131": 158, "Si119–N131–H101": 88, "H113–O111–Si119": 127, "N131–Si119–O111": 80, "H101–O97–H113": 67, "O111–H113–O97": 108}, "imaginary_wavenumber_per_cm": 82, "bonded_neighbours_Å": {"O97": "H101 0.97, Si73 1.62", "H101": "O97 0.97", "O111": "H113 0.96, Hf110 2.02", "H113": "O111 0.96", "Si119": "H120 1.48, N122 1.73, N131 1.73, N140 1.83", "N131": "C132 1.46, C130 1.46, Si119 1.73"}, "bader_charges_e": {"O97": -1.49, "H101": 0.63, "O111": -1.29, "H113": 0.58, "Si119": 3.1, "N131": -1.55}, "gap_eV": {"r²SCAN+rVV10": 4.31, "HSE06-D3(BJ)": 5.08}, "dipole_e_Å": 0.66, "other_bonds_since_the_reactants": "Hf110–N140 formed"}, {"state": "intermediate 1", "is": "a minimum", "energy_eV": -0.71, "lengths_Å": {"H101–N131": 1.82, "Si119–O111": 1.92, "H113–O97": 2.01, "O97–H101": 0.99, "O111–H113": 0.97, "Si119–N131": 1.77}, "other_bonds_since_the_reactants": "Hf110–N140 formed"}, {"state": "saddle 2", "is": "a saddle", "energy_eV": -0.64, "lengths_Å": {"H101–N131": 1.32, "Si119–O111": 1.87, "H113–O97": 1.68, "O97–H101": 1.17, "O111–H113": 0.99, "Si119–N131": 1.85}, "angles_deg": {"O97–H101–N131": 169, "Si119–N131–H101": 96, "H113–O111–Si119": 111, "N131–Si119–O111": 84, "H101–O97–H113": 76, "O111–H113–O97": 145}, "imaginary_wavenumber_per_cm": 468, "bonded_neighbours_Å": {"O97": "H101 1.17, Si73 1.59", "H101": "O97 1.17, N131 1.32", "O111": "H113 0.99, Si119 1.87, Hf110 2.11", "H113": "O111 0.99", "Si119": "H120 1.50, N122 1.77, N131 1.85, N140 1.88, O111 1.87", "N131": "H101 1.32, C130 1.47, C132 1.47, Si119 1.85"}, "bader_charges_e": {"O97": -1.54, "H101": 0.59, "O111": -1.42, "H113": 0.64, "Si119": 3.11, "N131": -1.42}, "gap_eV": {"r²SCAN+rVV10": 3.83, "HSE06-D3(BJ)": 4.59}, "dipole_e_Å": 0.73, "other_bonds_since_the_reactants": "Hf110–N140 formed"}, {"state": "the path's end", "is": "a minimum", "energy_eV": -1.76, "lengths_Å": {"H101–N131": 1.02, "Si119–O111": 1.65, "H113–O97": 1.0, "O97–H101": 2.08, "O111–H113": 1.63, "Si119–N131": 2.19}, "bonded_neighbours_Å": {"O97": "H113 1.00, Si73 1.62", "H101": "N131 1.02", "O111": "Si119 1.65, Hf110 2.10", "H113": "O97 1.00", "Si119": "H120 1.49, O111 1.65, N122 1.72, N140 1.93, N131 2.19", "N131": "H101 1.02, C130 1.47, C132 1.47, Si119 2.19"}, "bader_charges_e": {"O97": -1.52, "H101": 0.4, "O111": -1.53, "H113": 0.66, "Si119": 3.12, "N131": -1.15}, "gap_eV": {"r²SCAN+rVV10": 3.87, "HSE06-D3(BJ)": 4.71}, "dipole_e_Å": 0.45, "other_bonds_since_the_reactants": "Hf110–N140 formed"}, {"state": "the surface after the step", "is": "a minimum", "lengths_Å": {"Si119–O111": 1.62, "H113–O97": 0.98, "O111–H113": 1.77}, "stiff_vibrations_per_cm": [2212, 3412], "bonded_neighbours_Å": {"O97": "H113 0.98, Si73 1.62", "O111": "Si119 1.62, Hf110 2.09", "H113": "O97 0.98", "Si119": "H120 1.48, O111 1.62, N122 1.69, N140 1.80"}, "bader_charges_e": {"O97": -1.51, "O111": -1.54, "H113": 0.66, "Si119": 3.13}, "gap_eV": {"r²SCAN+rVV10": 4.57, "HSE06-D3(BJ)": 5.37}, "band_edges_from_the_vacuum_eV": {"r²SCAN+rVV10": {"highest_filled": -5.4, "lowest_empty": -0.83}, "HSE06-D3(BJ)": {"highest_filled": -6.09, "lowest_empty": -0.72}}, "dipole_e_Å": 0.67, "other_bonds_since_the_reactants": "Hf110–N140 formed"}, {"state": "the leaving gas", "is": "a molecule of C₂H₇N", "lengths_Å": {"H101–N131": 1.01}, "bonded_neighbours_Å": {"H101": "N131 1.01", "N131": "H101 1.01, C130 1.45, C132 1.45"}, "bader_charges_e": {"H101": 0.34, "N131": -1.03}, "homo_lumo_gap_eV": {"r²SCAN+rVV10": 5.15, "HSE06-D3(BJ)": 5.6}}]}, "structures": {"about": "Positions in Å of the reacting groups and the atoms that hold them, with the vacuum along +z. The slab is periodic in its plane, so two bonded atoms may be printed a cell apart. The minima and saddles are r²SCAN+rVV10's.", "the path's start": "Si73 4.97 7.45 12.39; O97 5.28 7.99 13.88; H101 4.63 8.59 14.34; Hf110 2.77 11.37 15.39; O111 3.56 9.50 15.12; H113 2.96 8.80 15.42; Si119 5.74 10.09 17.02; H120 6.15 10.09 15.59; C121 7.46 10.26 19.21; N122 7.24 10.40 17.78; C123 8.38 10.95 17.08; H124 8.33 9.62 19.41; H125 6.59 9.79 19.68; H126 7.64 11.22 19.69; H127 9.27 10.32 17.25; H128 8.62 11.97 17.42; H129 8.20 10.98 16.01; C130 6.00 7.53 17.86; N131 5.11 8.67 17.71; C132 3.72 8.26 17.83; H133 7.04 7.84 17.76; H134 5.80 6.77 17.09; H135 5.87 7.06 18.84; H136 3.48 7.46 17.12; H137 3.03 9.08 17.66; H138 3.54 7.86 18.84; C139 3.97 11.60 18.49; N140 4.59 11.47 17.15; C141 5.39 12.72 16.96; H142 3.37 10.72 18.73; H143 3.31 12.47 18.51; H144 4.74 11.73 19.26; H145 6.14 12.82 17.76; H146 5.91 12.70 16.00; H147 4.73 13.58 16.99", "saddle 1": "Si73 5.02 7.39 12.37; O97 5.36 8.00 13.83; H101 4.94 7.78 14.68; Hf110 2.52 11.40 15.45; O111 3.33 9.58 15.10; H113 3.31 9.21 14.21; Si119 5.16 9.45 16.69; H120 5.84 9.97 15.48; C121 6.52 8.89 19.07; N122 6.52 9.47 17.75; C123 7.74 10.20 17.46; H124 7.36 8.20 19.21; H125 5.60 8.33 19.24; H126 6.59 9.66 19.85; H127 8.62 9.55 17.58; H128 7.87 11.06 18.14; H129 7.74 10.57 16.44; C130 5.63 6.74 16.95; N131 4.65 7.80 16.69; C132 3.29 7.26 16.74; H133 6.64 7.13 16.89; H134 5.51 5.95 16.21; H135 5.48 6.29 17.94; H136 3.17 6.47 15.98; H137 2.55 8.03 16.53; H138 3.10 6.81 17.72; C139 3.26 10.33 18.46; N140 4.02 10.77 17.27; C141 4.82 11.95 17.66; H142 2.64 9.47 18.22; H143 2.59 11.13 18.79; H144 3.93 10.08 19.29; H145 5.46 11.74 18.52; H146 5.46 12.27 16.83; H147 4.15 12.77 17.91", "saddle 2": "Si73 4.90 7.40 12.37; O97 4.86 8.04 13.82; H101 4.97 7.77 14.95; Hf110 2.64 11.46 15.50; O111 3.61 9.59 15.41; H113 3.79 9.08 14.58; Si119 5.09 9.54 16.55; H120 6.00 10.12 15.52; C121 6.22 8.74 19.03; N122 6.34 9.46 17.79; C123 7.59 10.18 17.71; H124 7.07 8.06 19.19; H125 5.31 8.13 19.04; H126 6.17 9.41 19.90; H127 8.45 9.49 17.81; H128 7.69 10.94 18.50; H129 7.69 10.68 16.74; C130 6.18 6.89 16.51; N131 4.98 7.71 16.26; C132 3.77 6.95 16.60; H133 7.08 7.47 16.30; H134 6.15 6.02 15.85; H135 6.23 6.54 17.55; H136 3.74 6.03 16.01; H137 2.88 7.54 16.36; H138 3.75 6.68 17.66; C139 3.24 10.33 18.43; N140 4.04 10.90 17.32; C141 4.84 12.01 17.86; H142 2.65 9.49 18.07; H143 2.54 11.08 18.80; H144 3.88 10.01 19.25; H145 5.46 11.69 18.71; H146 5.51 12.41 17.09; H147 4.17 12.81 18.19", "the path's end": "Si73 4.88 7.48 12.33; O97 4.97 8.28 13.74; H101 5.00 7.22 15.53; Hf110 2.61 11.36 15.49; O111 3.41 9.42 15.47; H113 4.21 8.65 14.27; Si119 3.84 9.05 17.02; H120 5.21 8.88 17.57; C121 1.23 8.23 17.63; N122 2.60 8.43 18.04; C123 2.81 8.22 19.45; H124 0.89 7.22 17.88; H125 1.12 8.37 16.55; H126 0.55 8.94 18.13; H127 2.55 7.20 19.74; H128 2.21 8.91 20.06; H129 3.86 8.38 19.71; C130 4.94 6.22 17.30; N131 4.31 7.05 16.26; C132 3.18 6.34 15.64; H133 5.81 6.73 17.69; H134 5.23 5.24 16.91; H135 4.22 6.08 18.11; H136 3.50 5.43 15.14; H137 2.68 6.99 14.93; H138 2.47 6.08 16.43; C139 3.23 11.37 18.67; N140 3.84 10.94 17.41; C141 5.20 11.49 17.34; H142 2.22 10.98 18.75; H143 3.18 12.47 18.71; H144 3.82 11.03 19.53; H145 5.79 11.19 18.21; H146 5.73 11.13 16.45; H147 5.17 12.58 17.30"}, "run_times": ["search for the lowest product with the learned potential PET-MAD and D3(BJ), 5 runs (117 to 147 atoms): 284 to 1,173 s each on 16 vCPUs (AMD EPYC, Intel Xeon).", "first guesses at the step's saddles with the learned potential PET-MAD and D3(BJ), 5 runs (117 to 147 atoms): 249 to 676 s each on 16 vCPUs (AMD EPYC, Intel Xeon).", "relaxations with a learned potential, and not DFT, 6 runs (115 to 147 atoms): 28 to 74 s each on one shared H100.", "checks of the proposed structures with the learned potential PET-MAD and D3(BJ), 6 runs (117 to 147 atoms): 30 to 2,695 s each on 8 vCPUs (AMD EPYC, Intel Xeon).", "r²SCAN+rVV10 relaxation in our DFT code, with the learned potential PET-MAD choosing the steps, 30 runs (112 to 147 atoms): 25 to 205 s each on 16 vCPUs (AMD EPYC, Intel Xeon).", "r²SCAN+rVV10 single point in our DFT code, with a search for lower electronic states, 35 runs (112 to 147 atoms): 40 to 326 s each on 16 vCPUs (AMD EPYC, Intel Xeon).", "r²SCAN+rVV10 relaxation of a molecule in our DFT code, with the learned potential PET-MAD choosing the steps, 5 runs (3 to 29 atoms): 12 to 43 s each on 8 vCPUs (AMD EPYC, Intel Xeon).", "r²SCAN+rVV10 single point of a molecule in our DFT code, with a search for lower electronic states, 5 runs (3 to 29 atoms): 15 to 45 s each on 8 vCPUs (AMD EPYC, Intel Xeon).", "search for the step's paths with the learned potential PET-MAD and D3(BJ) (147 atoms): 4,400 s on 16 vCPUs (Intel Xeon).", "searches for saddles and their ends with a learned potential, and not DFT, 3 runs (147 atoms): 40 to 370 s each on one shared H100.", "turning groups about their bonds, with no energies: 5 s on 4 vCPUs (AMD EPYC).", "r²SCAN+rVV10 search for saddles and their ends in our DFT code, with the learned potential PET-MAD choosing the steps, 3 runs (147 atoms): 549 to 3,268 s each on 16 vCPUs (AMD EPYC, Intel Xeon).", "rev-vdW-DF2 single point in our DFT code, with a search for lower electronic states, 2 runs (118 to 137 atoms): 55 to 78 s each on 16 vCPUs (AMD EPYC).", "RPBE single point in our DFT code, with a search for lower electronic states, 2 runs (118 to 137 atoms): 33 to 63 s each on 16 vCPUs (AMD EPYC).", "HSE06-D3(BJ) single point in our DFT code, with a search for lower electronic states, 2 runs (118 to 137 atoms): 17 to 21 s each on one H200.", "ωB97M-V single point in our DFT code, with a search for lower electronic states, 2 runs (118 to 137 atoms): 28 to 29 s each on one H200.", "rev-vdW-DF2 single point of a molecule in our DFT code, with a search for lower electronic states, 2 runs (10 to 29 atoms): 37 to 39 s each on 8 vCPUs (AMD EPYC, Intel Xeon).", "RPBE single point of a molecule in our DFT code, with a search for lower electronic states, 2 runs (10 to 29 atoms): 16 to 26 s each on 8 vCPUs (AMD EPYC).", "HSE06-D3(BJ) single point of a molecule in our DFT code, with a search for lower electronic states (29 atoms): 10 s on one H200.", "ωB97M-V single point of a molecule in our DFT code, with a search for lower electronic states (29 atoms): 14 s on one H200.", "HSE06-D3(BJ) single point of a molecule in our DFT code, with a search for lower electronic states (10 atoms): 31 s on 8 vCPUs (AMD EPYC).", "ωB97M-V single point of a molecule in our DFT code, with a search for lower electronic states (10 atoms): 89 s on 8 vCPUs (AMD EPYC).", "rev-vdW-DF2 single points on 5 structures in our DFT code, with a search for lower electronic states (147 atoms): 915 s on 16 vCPUs (Intel Xeon).", "RPBE single points on 5 structures in our DFT code, with a search for lower electronic states (147 atoms): 248 s on 16 vCPUs (Intel Xeon).", "HSE06-D3(BJ) single points on 5 structures in our DFT code, with a search for lower electronic states (147 atoms): 1,845 s on 16 vCPUs (Intel Xeon).", "a run of our DFT code that needed more memory (147 atoms): 1,536 s on 16 vCPUs (AMD EPYC).", "ωB97M-V single points on 5 structures in our DFT code, with a search for lower electronic states (147 atoms): 5,880 s on 32 vCPUs (Intel Xeon).", "r²SCAN+rVV10 force constants by finite differences in our DFT code, 6 runs (118 to 147 atoms): 390 to 2,619 s each on 16 vCPUs (AMD EPYC, Intel Xeon).", "r²SCAN+rVV10 force constants by finite differences in our DFT code, 2 runs (10 to 29 atoms): 284 to 1,021 s each on 8 vCPUs (AMD EPYC)."]}